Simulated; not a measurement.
{"formula": "Nb2CoPt9", "space_group": "P4/mmm", "property": "Bader charges", "method": {"name": "r²SCAN, with Bader's analysis of the density", "program": "our DFT code", "known_error": "In our tests on over 100 crystals, our DFT code's and VASP's mean charges of an element differed by 0.01 e in the median, and by about 0.3 e at most, in perchlorates, where our DFT code's match a calculation with all the electrons."}, "notes": ["Sites are numbered by element in the order of the structure's list, and are given only where an element's atoms differ by 0.05 e or more.", "A range is over the atoms of one site, which the magnetic order or its distortion makes unlike.", "A Bader charge is not an oxidation state: in a salt it's usually smaller, and in an alloy it also counts how the atoms share the space.", "Our own script averages the atoms' charges, and gives any maximum of the density on a bond between two like atoms of a non-metal or metalloid to those atoms.", "Electrons between the atoms, as in an electride, count as an atom's unless the density has a maximum there.", "The values leave out spin–orbit coupling.", "The remaining notes are on the crystal's structure and ground state.", "r²SCAN puts the magnetic metals Cr, Fe and Co too low in energy beside many of their compounds, so one that has been made can seem unstable, most of all where that element is among its competing phases.", "r²SCAN can give a metal moments that are too large, or that the real one lacks, and can choose the wrong order."], "caution": "The crystal's structure or ground state is in some doubt; see the notes after the results.", "structure": {"cell": {"a": 3.961, "c": 11.716}, "sites": [["Nb", "2g", 0, 0, 0.3236], ["Co", "1a", 0, 0, 0], ["Pt", "1c", 0.5, 0.5, 0], ["Pt", "2e", 0, 0.5, 0.5], ["Pt", "2h", 0.5, 0.5, 0.334], ["Pt", "4i", 0, 0.5, 0.1662]], "relaxed_in": "r²SCAN", "starting_structure": "a calculated one from the Alexandria database"}, "values": {"mean_charges_e": {"Nb": 1.73, "Co": 0.7, "Pt": -0.46}, "charges_of_unlike_sites_e": {"Co": {"from": 0.64, "to": 0.76}, "Pt1": -0.32, "Pt2": -0.53, "Pt3": -0.53, "Pt4": -0.43}, "mean_basin_volumes_Å3": {"Nb": 11.5, "Co": 10.4, "Pt": 16.7}}, "ground_state": {"method": "r²SCAN", "program": "our DFT code", "energy_above_hull_meV_per_atom": 16, "magnetic_order": "ferrimagnetic"}, "notes_on_the_results": {"notes": ["The remaining notes are on the crystal's structure and ground state.", "In its magnetic order, a distortion shifts atoms by up to 0.04 Å, which is averaged out in the structure that is given."]}, "run_times": {"this_property": ["Our DFT code, r²SCAN single point with Bader charges (24 atoms, 270 k-points, spin-polarised): 12 min on 32 vCPUs (AMD EPYC)."]}}